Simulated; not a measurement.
{"formula": "Rh2Al5", "space_group": "P6_3/mmc", "property": "surface energy and work function", "of": {"face": "(0 0 0 1)", "termination": "half a plane of Al, with 3 Al at 0.47 Å beneath it as cut"}, "method": {"name": "r²SCAN on a slab", "program": "dft", "known_error": "In our r²SCAN tests, work functions were 0.2 eV too low on average and up to 0.7 (37 faces of 16 crystals), and five elements' mean surface energies within 21% of measurement; compounds' are untested."}, "notes": ["The surface stress is rough: in our test on one face of a metal, it went from 0.8 to 1.9 N/m with the mesh and the thickness.", "The cut leaves half of one plane on each side, and a face that ends in a whole plane can have very different values.", "The cut breaks 38.9 Al–Al (2.67 to 3.09 Å) and 16.7 Rh–Al (2.57 to 2.64 Å) bonds per nm², for the two new faces together.", "The slab is bare and stoichiometric. A learned potential (PET-OMat) chose its cut and starting positions, from which r²SCAN relaxed it. A reconstruction may have been missed, and no other thickness was tried."], "values": {"surface_energy_J_per_m2": 1.47, "work_function_eV": 3.78, "tensile_surface_stress_averaged_over_directions_N_per_m": 0.1, "outer_atoms_move_out_from_slab_middle_A": {"Al": -0.09}}, "structure": {"cell": {"a": 7.898, "c": 7.837}, "sites": [["Rh", "2c", "1/3", "2/3", 0.25], ["Rh", "6h", 0.8702, 0.7404, 0.25], ["Al", "2a", 0, 0, 0], ["Al", "6h", 0.5282, 0.0564, 0.25], ["Al", "12k", 0.192, 0.384, 0.0596]], "relaxed_in": "r²SCAN", "starting_structure": "a calculated one from the Materials Project", "slab": {"atoms": 112, "thickness_A": 15.7, "surface_cell": {"a": 7.9, "b": 13.68, "gamma": 90.0}}}, "ground_state": {"method": "r²SCAN", "program": "dft", "energy_above_hull_meV_per_atom": 0, "magnetic_order": "none"}, "notes_on_the_results": {"notes": ["Another cut of this face gives 1.49 J/m², as the mean of its two sides."]}, "run_times": {"this_property": ["The learned potential PET-OMat, first guess at the structure, which DFT may not use (28 atoms): 10 s on 4 vCPUs (AMD EPYC).", "The learned potential PET-OMat, screening and relaxations of candidate slabs, 4 runs: from 93 s (at most 112 atoms, 1 face) to 4.8 min (at most 112 atoms, 9 faces) on 16 vCPUs, summing to 12 min.", "r²SCAN relaxation in a fixed cell, 6 runs (cell with vacuum): from 3.4 min (56 atoms, 25 k-points, 4 steps) to 39 min (112 atoms, 12 k-points, 8 steps) on 16 vCPUs (AMD EPYC), summing to 82 min.", "r²SCAN single point, 11 runs: from 7 s (28 atoms, 441 k-points) to 3.6 min (56 atoms, 260 k-points) on 16 vCPUs, summing to 21 min.", "Together these used 31 vCPU-hours.", "These runs were for 6 cuts of its faces together."]}}